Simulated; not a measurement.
{"formula": "SiO2", "space_group": "P3_221", "property": "a dopant's or impurity's charge states, levels and formation energy", "of": {"defect": "Sb on Si's site"}, "series": ["Guests on Si's site in SiO2 (P3_221)", "Sb on Si's site in different crystals"], "results": {"r²SCAN": {"method": {"name": "r²SCAN supercell at one k-point, searched from several starting structures in PBEsol, with more supplied afterwards, corrected for its size, and set against HSE06's band edges, with the energies of the states that are stable or nearly so from a larger supercell of 162 atoms", "program": "VASP 6.6.1 for the supercells and the alignment of the band edges, and our DFT code for the host's permittivities, gap in HSE06 and competing phases, with our own scripts for the search, the relaxations and the size correction", "known_error": "As it's run here, 16 levels of single donors were 0.12 eV from measured ones on average, or 39% of their mean depth. It gave no value for 4 more, which may be the harder ones. The tests of the method as it's run here weren't blind: the calculation, and our rules for which values count, were refined after results on those cases had been seen, though nothing was fitted to them. With earlier builds and no larger supercell, a blind test missed our pass mark on 20 donors, whose depths were 0.15 eV from measured ones on average (75% of the mean depth). Formation energies were checked only for 8 interstitial 3d metals in Si, and were 0.43 eV (16%) from measured ones on average, and mostly too low.", "formation_energies": "They are VASP's, all shifted by under 0.01 eV, which is our DFT code's difference from it on single points at a charge of 0, each with its own elements. That is because VASP's PAW files here are lighter."}, "values": {"host_band_gap_in_HSE06_eV": 7.79, "stable_charges": [1, 0, -1], "transition_levels": [{"charges": "+1/0", "above_valence_band_eV": 3.48, "below_conduction_band_eV": 4.31}, {"charges": "0/-1", "above_valence_band_eV": 4.05, "below_conduction_band_eV": 3.74}], "formation_energy_with_fermi_level_at_valence_band_top_eV": {"+1": -1.04, "0": 2.44, "-1": 6.49, "-2": 14.91, "-3": 22.31}, "formation_energy_with_fermi_level_in_mid_gap_eV": 2.44, "growth_for_these_energies": {"favours_the_defect": "most", "chemical_potentials_from_elements_at_0_K_eV": {"Sb": -0.57, "Si": -5.13}, "in_equilibrium_with": ["solid SbO₂ from the Materials Project"]}, "unpaired_electrons": {"+1": 0, "0": 1, "-1": 0}, "capture_of_a_carrier": {"charge_before": -1, "captures": "hole", "zero_phonon_line_eV": 4.05, "relaxation_energy_eV": 1.32, "mean_phonon_energy_meV": 74, "huang_rhys_factor": null, "classical_barrier_to_nonradiative_capture_eV": 1.42, "emission_peak_if_radiative_eV": 2.73, "emission_width_at_300_K_eV": 0.78}}, "bader_charges": {"method": "Bader's partition of r²SCAN's density in our DFT code, on VASP's structures and spins, in units of e. They are usually much smaller than formal charges.", "by_the_cell's_charge": {"+1": {"guest": 3.08, "atom_that_it_replaces": 3.37, "nearest_neighbours": [{"element": "O", "count": 4, "mean_charge": -1.4, "in_the_perfect_crystal": -1.68}]}, "0": {"guest": 2.48, "atom_that_it_replaces": 3.37, "nearest_neighbours": [{"element": "O", "count": 4, "mean_charge": -1.45, "in_the_perfect_crystal": -1.68}]}, "−1": {"guest": 2.07, "atom_that_it_replaces": 3.37, "nearest_neighbours": [{"element": "O", "count": 4, "mean_charge": -1.54, "in_the_perfect_crystal": -1.68}]}}}, "second_code": {"method": "Our DFT code repeated the stable states in r²SCAN as single points on VASP's structures and spins, with its own PAW files and its own energies of the elements. It then searched each for a lower electronic state, with the spin free and the atoms held. The structures, the band edges, any change in a larger supercell and any hydrogen-like estimate are taken from the first calculation, so those aren't checked.", "levels_above_valence_band": {"(+1/0)": {"VASP_eV": 3.48, "dft_eV": 3.56, "difference_as_percent_of_the_gap": 1.0}, "(0/−1)": {"VASP_eV": 4.05, "dft_eV": 4.0, "difference_as_percent_of_the_gap": -0.7}}, "formation_energy_from_the_elements_in_mid_gap": {"VASP_eV": 7.01, "dft_eV": 7.01, "difference_as_percent": 0.0}, "search_by_charge": {"+1": "It found no state more than 0.05 eV lower.", "0": "It found no state more than 0.05 eV lower.", "−1": "It found no state more than 0.05 eV lower."}}, "g0w0": {"method": "Our DFT code ran G₀W₀ from r²SCAN, without spin–orbit coupling, on the host's own cell, with a k-mesh of 3×3×3, and on the defect's closed shells, with the supercell's 72 sites and one k-point. A closed shell's quasiparticle gives the level with the atoms held, and our own code corrects that for the cell's size, taking its charge as a point. VASP's energy of the relaxation that follows is added where an electron leaves, and subtracted where one arrives. A level that takes several electrons at once is the mean of its steps. These levels weren't converged in the cell's size or checked against measurements, and a d or f level can depend strongly on the functional from which G₀W₀ starts.", "host's_gap_eV": 9.7, "levels": {"(+1/0)": {"r²SCAN's_level_as_percent_of_HSE06's_gap": 45, "G₀W₀'s_level_above_its_valence_band_eV": 4.61, "as_percent_of_its_gap": 48, "steps": [{"from_charge": 1, "to_charge": 0, "G₀W₀'s_level_with_the_atoms_held_eV": 6.33, "r²SCAN's_relaxation_energy_in_the_first_supercell_eV": 1.64, "change_in_a_larger_supercell_eV": -0.08}]}, "(0/−1)": {"r²SCAN's_level_as_percent_of_HSE06's_gap": 52, "G₀W₀'s_level_above_its_valence_band_eV": 5.02, "as_percent_of_its_gap": 52, "steps": [{"from_charge": -1, "to_charge": 0, "G₀W₀'s_level_with_the_atoms_held_eV": 3.83, "r²SCAN's_relaxation_energy_in_the_first_supercell_eV": 1.45, "change_in_a_larger_supercell_eV": -0.26}]}}}}, "HSE06": {"method": {"name": "HSE06 supercell at one k-point, with the atoms relaxed from where r²SCAN left them after a search in PBEsol, and also from where the other hybrid did, and from the structures that were supplied afterwards, and corrected for its size, with r²SCAN's changes of energy in a larger supercell of 162 atoms", "program": "Our DFT code, after the semilocal runs in VASP 6.6.1, with our own scripts for the search, the relaxations and the size correction", "known_error": "As it's run here, 19 levels of single donors were 0.10 eV from measured ones on average, or 32% of their mean depth. It gave no value for 1 more, which may be the harder ones. The tests of the method as it's run here weren't blind: the calculation, and our rules for which values count, were refined after results on those cases had been seen, though nothing was fitted to them. With an earlier build of VASP, no larger supercell and the atoms held, a blind test missed our pass mark on 20 donors, whose depths were 0.13 eV from measured ones on average (59% of the mean depth)."}, "values": {"host_band_gap_eV": 7.82, "stable_charges": [1, 0, -1], "transition_levels": [{"charges": "+1/0", "above_valence_band_eV": 3.63, "below_conduction_band_eV": 4.19}, {"charges": "0/-1", "above_valence_band_eV": 3.96, "below_conduction_band_eV": 3.86}], "capture_of_a_carrier": {"charge_before": -1, "captures": "hole", "zero_phonon_line_eV": 3.96, "relaxation_energy_eV": 1.31, "mean_phonon_energy_meV": 79, "huang_rhys_factor": null, "classical_barrier_to_nonradiative_capture_eV": 1.34, "emission_peak_if_radiative_eV": 2.65, "emission_width_at_300_K_eV": 0.79}}}, "DD-RSH-CAM": {"method": {"name": "DD-RSH-CAM supercell at one k-point, with the atoms relaxed from where r²SCAN left them after a search in PBEsol, and also from where the other hybrid did, and from the structures that were supplied afterwards, and corrected for its size, with r²SCAN's changes of energy in a larger supercell of 162 atoms", "program": "Our DFT code, after the semilocal runs in VASP 6.6.1, with our own scripts for the search, the relaxations and the size correction", "known_error": "As it's run here, 20 levels of single donors were 0.15 eV from measured ones on average, or 50% of their mean depth, and mostly too deep. The tests of the method as it's run here weren't blind: the calculation, and our rules for which values count, were refined after results on those cases had been seen, though nothing was fitted to them. With an earlier build of VASP, no larger supercell and the atoms held, a blind test missed our pass mark on 17 donors, whose depths were 0.19 eV from measured ones on average (79% of the mean depth)."}, "values": {"host_band_gap_eV": 10.96, "stable_charges": [1, 0, -1, -3, -5], "transition_levels": [{"charges": "+1/0", "above_valence_band_eV": 5.86, "below_conduction_band_eV": 5.1}, {"charges": "0/-1", "above_valence_band_eV": 6.01, "below_conduction_band_eV": 4.95}, {"charges": "-1/-3", "above_valence_band_eV": 10.14, "below_conduction_band_eV": 0.82}, {"charges": "-3/-5", "above_valence_band_eV": 10.96, "below_conduction_band_eV": 0.0}], "capture_of_a_carrier": {"charge_before": 0, "captures": "hole", "zero_phonon_line_eV": 5.86, "relaxation_energy_eV": 2.32, "mean_phonon_energy_meV": 70, "huang_rhys_factor": 32.9, "classical_barrier_to_nonradiative_capture_eV": 1.35, "emission_peak_if_radiative_eV": 3.54, "emission_width_at_300_K_eV": 1.02}}}}, "agreement": "The functionals r²SCAN, HSE06 and DD-RSH-CAM agree that this defect can turn positive (a donor level) or negative (an acceptor level), but not on its charges: in r²SCAN and HSE06 it is stable at a charge of +1, 0 and −1; in DD-RSH-CAM at +1, 0, −1, −3 and −5. A level counts here however deep it is, and needn't dope the crystal. Of the levels that can be compared, (+1/0) differs most: r²SCAN, HSE06 and DD-RSH-CAM put it 45%, 46% and 53% of the way up their gaps, and differ by 8% of the gap. These results aren't independent: they share the structures that were supplied, the hybrids otherwise start from r²SCAN's structures and spins, or from each other's, and try no other charge, and r²SCAN takes HSE06's band edges.", "formation_energy_from_the_elements_in_mid_gap": {"about": "The guest comes from its element at 0 K, and any atom that it replaces returns to its own, so no compound limits their chemical potentials. The Fermi level is in the middle of HSE06's gap, and each method has its own lowest charge there. The elements have r²SCAN's structures and magnetic orders in each method, but for weak moments and moves worth under 0.05 eV, and any change that r²SCAN found in a larger supercell is added in each. Unless it's noted otherwise, the r²SCAN and rev-vdW-DF2 values are VASP's, shifted by our DFT code's difference from it on single points in r²SCAN. The HSE06 value comes from the same code and supercells as its levels, with no dispersion forces. The rev-vdW-DF2 value comes from single points in VASP on r²SCAN's structures and spins, at each charge within 0.5 eV of the lowest in r²SCAN. HSE06's and rev-vdW-DF2's formation energies haven't been checked against measurements. The charge in mid-gap is 0 in r²SCAN, 0 in HSE06, −1 in rev-vdW-DF2.", "r²SCAN": {"program": "VASP, shifted towards our DFT code", "charge": 0, "energy_eV": 7.01}, "HSE06": {"program": "our DFT code", "charge": 0, "energy_eV": 7.21, "by_charge_with_fermi_level_at_valence_band_top_eV": {"+1": 3.58, "0": 7.21, "−1": 11.18}}, "rev-vdW-DF2": {"program": "VASP, shifted towards our DFT code", "charge": -1, "energy_eV": 6.49}, "agreement": {"on_the_sign": "they agree", "spread_eV": 0.72, "spread_as_percent_of_the_mean_size": 10}}, "explaining_quantities": {"about": "These are for the first supercell, and the charges that came out stable, except those whose energy is only an estimate. Each functional relaxes from the last one's structure, and stops once it's predicted to gain under 8 meV more (16 in r²SCAN, after its first step), so distances may be a few hundredths of an Å off its own minimum, or still the last one's. One k-point can split bonds that should be equal, by as much as 6% for a soft centre in a narrow gap, and so a splitting of that size doesn't show a real distortion. A guest's move off its site may be false too. Orbitals are Kohn–Sham ones at the supercell's one k-point, which misses the band edges, and count from that functional's own valence-band top with no correction for the cell's charge, so they aren't transition levels. The nearest atoms needn't all be bonded.", "host_band_edges_on_r²SCAN's_structure_with_the_mean_potentials_aligned": {"r²SCAN": {"valence_band_top_eV": 0.0, "conduction_band_bottom_eV": 6.6}, "HSE06": {"valence_band_top_eV": -0.89, "conduction_band_bottom_eV": 6.9}}, "host_static_permittivity_in_r²SCAN_principal_values": [4.4, 4.4, 4.6], "r²SCAN": {"moments_and_shares": "within VASP's atomic spheres", "nearest_atoms_of_the_replaced_atom_Å": {"O": [1.61, 1.61, 1.62, 1.62]}, "by_charge": {"+1": {"nearest_atoms_Å": {"O": [1.85, 1.85, 1.86, 1.86]}, "guest_off_its_site_Å": 0.07, "largest_move_of_a_host_atom_Å": 0.32, "the_cell's_moment_μB": 0, "highest_filled_orbital": {"eV": -0.1, "percent_on_the_guest": 0}, "lowest_empty_orbital": {"eV": 3.64, "percent_on_the_guest": 33}}, "0": {"nearest_atoms_Å": {"O": [1.92, 1.92, 1.97, 2.02]}, "guest_off_its_site_Å": 0.32, "largest_move_of_a_host_atom_Å": 0.76, "the_cell's_moment_μB": 1, "moment_on_the_guest_μB": 0.24, "highest_filled_orbital": {"eV": 2.28, "percent_on_the_guest": 33}, "lowest_empty_orbital": {"eV": 3.65, "percent_on_the_guest": 33}}, "-1": {"nearest_atoms_Å": {"O": [2.02, 2.02, 2.07, 2.08]}, "guest_off_its_site_Å": 0.74, "largest_move_of_a_host_atom_Å": 0.95, "the_cell's_moment_μB": 0, "highest_filled_orbital": {"eV": 2.62, "percent_on_the_guest": 32}, "lowest_empty_orbital": {"eV": 6.85, "percent_on_the_guest": 49}}}}, "HSE06": {"moments_and_shares": "Hirshfeld's and Voronoi's, in our DFT code", "nearest_atoms_of_the_replaced_atom_Å": {"O": [1.61, 1.61, 1.61, 1.61]}, "by_charge": {"+1": {"nearest_atoms_Å": {"O": [1.83, 1.84, 1.84, 1.84]}, "guest_off_its_site_Å": 0.07, "largest_move_of_a_host_atom_Å": 0.31, "the_cell's_moment_μB": 0, "highest_filled_orbital": {"eV": -0.12, "percent_on_the_guest": 0}, "lowest_empty_orbital": {"eV": 5.12, "percent_on_the_guest": 34}}, "0": {"nearest_atoms_Å": {"O": [1.91, 1.91, 1.96, 1.99]}, "guest_off_its_site_Å": 0.31, "largest_move_of_a_host_atom_Å": 0.74, "the_cell's_moment_μB": 1, "moment_on_the_guest_μB": 0.38, "highest_filled_orbital": {"eV": 2.74, "percent_on_the_guest": 37}, "lowest_empty_orbital": {"eV": 4.98, "percent_on_the_guest": 35}}, "-1": {"nearest_atoms_Å": {"O": [2.01, 2.01, 2.06, 2.06]}, "guest_off_its_site_Å": 0.72, "largest_move_of_a_host_atom_Å": 0.95, "the_cell's_moment_μB": 0, "highest_filled_orbital": {"eV": 3.01, "percent_on_the_guest": 38}, "lowest_empty_orbital": {"eV": 8.15, "percent_on_the_guest": 33}}}}, "DD-RSH-CAM": {"moments_and_shares": "Hirshfeld's and Voronoi's, in our DFT code", "nearest_atoms_of_the_replaced_atom_Å": {"O": [1.59, 1.59, 1.59, 1.59]}, "by_charge": {"+1": {"nearest_atoms_Å": {"O": [1.81, 1.82, 1.82, 1.82]}, "guest_off_its_site_Å": 0.08, "largest_move_of_a_host_atom_Å": 0.32, "the_cell's_moment_μB": 0, "highest_filled_orbital": {"eV": -0.12, "percent_on_the_guest": 0}, "lowest_empty_orbital": {"eV": 8.69, "percent_on_the_guest": 34}}, "0": {"nearest_atoms_Å": {"O": [1.87, 1.87, 1.95, 1.97]}, "guest_off_its_site_Å": 0.3, "largest_move_of_a_host_atom_Å": 0.75, "the_cell's_moment_μB": 1, "moment_on_the_guest_μB": 0.4, "highest_filled_orbital": {"eV": 3.43, "percent_on_the_guest": 43}, "lowest_empty_orbital": {"eV": 8.5, "percent_on_the_guest": 38}}, "-1": {"nearest_atoms_Å": {"O": [1.96, 1.96, 2.01, 2.02]}, "guest_off_its_site_Å": 0.68, "largest_move_of_a_host_atom_Å": 0.93, "the_cell's_moment_μB": 0, "highest_filled_orbital": {"eV": 3.85, "percent_on_the_guest": 46}, "lowest_empty_orbital": {"eV": 11.43, "percent_on_the_guest": 17}}, "-3": {"nearest_atoms_Å": {"O": [1.93, 2.12, 2.28], "Si": [2.59]}, "guest_off_its_site_Å": 0.99, "largest_move_of_a_host_atom_Å": 2.41, "the_cell's_moment_μB": 0, "highest_filled_orbital": {"eV": 3.6, "percent_on_the_guest": 43}, "lowest_empty_orbital": {"eV": 10.91, "percent_on_the_guest": 33}}, "-5": {"nearest_atoms_Å": {"O": [2.21, 2.49, 3.15], "Si": [2.48]}, "guest_off_its_site_Å": 0.85, "largest_move_of_a_host_atom_Å": 2.51, "the_cell's_moment_μB": 0, "highest_filled_orbital": {"eV": 6.01, "percent_on_the_guest": 64}, "lowest_empty_orbital": {"eV": 11.46, "percent_on_the_guest": 4}}}}}, "structure": {"host": {"relaxed_in": "r²SCAN", "relaxed_by": "our DFT code", "cell": {"a": 4.92, "c": 5.416}, "sites": [["Si", "3a", 0.4689, 0, "2/3"], ["O", "6c", 0.1439, 0.7308, 0.5489]], "starting_structure": "a measured one from the Crystallography Open Database"}, "defect_in_r²SCAN": {"supercell_vectors_Å": [[-4.92, -8.521, 0.0], [-9.839, 0.0, 0.0], [0.0, 0.0, -10.832]], "the_16_nearest_atoms_from_the_guest_by_charge_Å": {"+1": [["O", -1.09, -1.36, -0.62], ["O", -1.08, 1.38, 0.58], ["O", 1.12, 0.52, -1.39], ["O", 1.07, -0.52, 1.43], ["Si", 1.59, -2.03, 1.9], ["Si", 1.59, 2.02, -1.9], ["Si", -0.98, -2.42, -1.89], ["Si", -0.98, 2.43, 1.87], ["O", 1.58, -2.97, 0.58], ["O", 1.57, 2.99, -0.6], ["O", -1.86, -1.78, 2.36], ["O", 0.54, 2.49, 2.39], ["O", 0.54, -2.49, -2.41], ["O", -1.87, 1.78, -2.38], ["O", 0.56, 2.52, -3.02], ["O", 0.56, -2.56, 3.01]], "0": [["O", 1.16, -0.77, 1.32], ["O", -0.94, -1.62, -0.45], ["O", -1.31, 0.82, 1.22], ["O", 1.4, 0.15, -1.45], ["Si", 1.78, 1.68, -1.86], ["Si", -0.93, 2.13, 2.09], ["O", -1.68, 1.55, -2.26], ["O", 1.72, 2.67, -0.56], ["Si", -0.87, -2.64, -1.71], ["Si", 1.65, -2.2, 1.89], ["O", 0.64, 2.22, 2.5], ["O", 0.64, -2.74, -2.28], ["O", -1.84, -2.11, 2.49], ["O", 1.69, -3.3, 0.71], ["O", 0.74, 2.26, -2.97], ["O", -3.7, 0.38, -1.06]], "-1": [["O", 1.43, -0.37, 1.38], ["O", 1.44, 0.37, -1.37], ["O", 0.03, 2.02, 0.43], ["O", 0.05, -2.04, -0.41], ["Si", -0.23, -2.67, -1.82], ["Si", -0.23, 2.66, 1.84], ["Si", 2.11, -1.75, 1.83], ["Si", 2.13, 1.76, -1.81], ["O", -1.31, 1.94, -2.41], ["O", -1.33, -1.93, 2.43], ["O", -3.17, -0.78, 1.0], ["O", -3.2, 0.79, -1.03], ["O", -1.23, -1.79, -2.79], ["O", -1.22, 1.81, 2.83], ["O", 2.38, 2.72, -0.53], ["O", 2.38, -2.72, 0.56]]}}}, "notes": {"on all the methods": ["Charges from +1 to −5 were calculated, in a supercell of 72 atoms whose images lie 9.8 Å apart. There, at one mean-value k-point, away from Γ, VASP relaxed 100 defect structures with PBEsol, and then, with r²SCAN, the best at each charge that the defect held. A relaxation stops, often at its first step in the second functional, once it is predicted to gain under 4 meV more in the first or 8 meV in the second (16 after its first step), and that gain is counted. One that runs out of steps may have up to 50 meV left. The size correction (after Kumagai and Oba) uses a static permittivity of 4.4 to 4.6 by axis. Of the structures in PBEsol, 52 began from random distortions, at charges of +1, 0, −1, −2 and −3, and two of these came to no usable end. Where PBEsol left other forms near the best there, the lowest few were relaxed in r²SCAN too. Last, nine in PBEsol began from the best structure of a nearby charge. That stage, with its finds carried to nearby charges, lowered the first supercell's own state by 0.33 eV at −3 and 0.27 eV at −4. Since the first supercell's size can decide between close structures, two more of them, at a charge of −1, were relaxed in r²SCAN in a larger one too. So was one that came of relaxing a winner's structure at a nearby charge in the first supercell, at a charge of 0. For the charge −1 such a structure lies 0.20 eV (3% of HSE06's gap) below the earlier choice there, and 0.03 eV below it in the first supercell. It takes that one's place in both cells. Unless it was supplied later, a structure that was replaced didn't go on to the hybrids, in which it could be the lower. After all that, three more structures were supplied, since other runs of ours suggested a lower state or a further stable charge. At −3 there was one from a separate search of ours for the same defect, in r²SCAN and HSE06, whose moves of the atoms were copied from a wider supercell. At −4 and −5 there were two that we had relaxed from the structure that was supplied at the next charge. Each was relaxed in r²SCAN in the first supercell and, if it was sound there, in the larger one, which decides. That lowered r²SCAN's own state by 0.61 eV at −3, 0.21 eV at −4 and 1.11 eV at −5.", "At a charge of −4 the larger supercell changed the energy by far more than is usual, so the two cells may have relaxed to different structures, and the energies and levels there are less sure.", "Only the nearest neighbours are listed, so longer bonds may be left out.", "Every value leaves out spin–orbit coupling, which in r²SCAN hardly changes the host's gap.", "The host was relaxed with its symmetry kept. On a coarser k-mesh that both codes took, VASP's gap with the supercell's PAW files differs from our DFT code's in HSE06 by −0.005 eV (−0.1%), and in DD-RSH-CAM by −0.001 eV (+0.0%).", "DD-RSH-CAM's share of exact exchange comes from the electronic permittivity in r²SCAN, and wasn't made self-consistent. Fitted to the screening in the random-phase approximation on r²SCAN's bands, its inverse range is 1.42 Å⁻¹.", "The search can still miss a lower structure. In 91 settled defects of a random sample, twelve further random starting structures at each charge that they held lowered the least energy at some Fermi level by over 0.1 eV in 11, in r²SCAN's first supercell. The median of those falls was 0.4 eV (17% of the gap), and the largest 1.9 eV. Counting unstable charges too, 27 of 424 states fell by over 0.1 eV. This record's values include no such further random structures.", "At a charge of −3 and −4, the stage with random starts replaced the search's earlier state, for a gain of under 0.5 eV. That earlier state didn't go on to any larger supercell or hybrid, where it could be the lower. ", "To scale any error here, 0.1 eV is 1.3% of this crystal's gap in HSE06. The tests and other runs of ours that the methods' notes cite mostly used earlier builds of the programs."], "on r²SCAN": ["Aligned by the mean electrostatic potential, HSE06's valence-band top lies 0.89 eV below r²SCAN's, and its conduction-band bottom 0.30 eV above r²SCAN's, whose gap is 6.60 eV with the supercell's settings. Unless it is said below, a deep level stays put while those edges move, so its depth changes by that edge's shift.", "With r²SCAN, VASP also relaxed the states that are stable or nearly so in a larger supercell, of 162 atoms whose images lie 13.8 Å apart, and corrected them likewise. That changed their energies by 0.00 eV at +1, −0.09 eV at 0, −0.35 eV at −1, +0.18 eV at −2, +0.69 eV at −3, +1.11 eV at −4 and +0.98 eV at −5. The results include those changes, while the structures are the first cell's. Any other charge takes the change of the nearest one that was repeated, or of that one's earlier structure where the larger cell chose another. Counting from the valence-band top, and with the structures that the larger cell chose, the first cell alone gave (+1/0) at 3.57 eV; (0/−1) at 4.31 eV; (−1/−3) at 7.39 eV. A still larger cell might move (0/−1) by up to as much again, either way.", "At a charge of +1, it has 4 O at 1.85 Å, where Si had 4 O at 1.61 Å. At a charge of 0, with one unpaired electron and 85% of the atoms' spin on one Sb and two O, it has 4 O at 1.92 to 2.02 Å, where Si had 4 O at 1.61 Å, and lies 0.3 Å off the site, and one O atom has moved 0.8 Å away from the defect's site. At a charge of −1, it has 4 O at 2.02 to 2.08 Å, where Si had 4 O at 1.61 Å, and lies 0.7 Å off the site, and 2 O atoms have moved 0.9 to 1.0 Å away from the defect's site.", "At a charge of −3 it or the atoms near it can rearrange, but the best such structure that was found misses being stable by 0.23 eV where it comes nearest: it has 3 O at 1.97 to 2.29 Å, where Si had 4 O at 1.61 Å (of which 1 O is now 2.90 Å away), and lies 1.0 Å off the site, and one O atom has moved 2.3 Å away from the defect's site.", "At a charge of −1 the defect can capture a hole from the valence-band top, which frees 4.05 eV. The atoms then move, by 12.5 amu^½ Å in mass-weighted distance, and give 1.32 eV to phonons, so the emission peaks at 2.73 eV. That relaxation includes its change of −0.13 eV from the first supercell to the larger one in r²SCAN, since that cell changed the two charges' energies unequally. Of the first supercell's 1.45 eV, 0.37 eV is the correction for the cell's size, mostly for the ions' polarisation beyond it. The motion and its forces are only those within the cell. By the forces that set off that motion, the phonons' mean energy is 74 meV. That makes the band 0.73 eV wide at half its height in the cold, and 0.78 eV at 300 K. The two states' parabolas cross 1.4 eV up, which is the classical barrier to capture without light. Any error in HSE06's gap passes into these energies. Stiff modes rule the phonons' mean energy, and far softer ones the atoms' motion, so that Huang–Rhys factor can't be trusted. The hole is taken from its band's edge, though by this method it first traps itself in this crystal, by 0.68 eV, which would lower the zero-phonon line by as much. In our tests of an earlier version of this method in GaN, emission peaks were 0.15 to 0.9 eV too low, or 4 to 26% of its gap.", "At a charge of −5 at least one starting structure didn't settle, or moved atoms too far out for this cell, and is left out.", "With the Fermi level at the valence-band top, the formation energy is 31.60 eV at a charge of −4 and 39.62 eV at −5. By these runs those charges are never stable, and in a larger cell the defect may not keep them.", "O₂ is taken as no richer than at 1000 K and 1 bar, and all else is at 0 K. With the Fermi level less than 1.04 eV above the valence-band top, or less than 1.30 eV below the conduction-band bottom, its energy is below zero, so it would form until it had pushed the Fermi level back.", "The supercell's shape and volume were held, and the strain around this Sb reaches its images, so the formation energies may be too high or too low.", "The size correction reaches 1.9 eV in the first supercell, so the energy at a charge of −3 is less sure. HSE06 often makes so wide a gap too narrow, by a few tenths of an eV or, in the widest, by over 2 eV, so levels may lie further from one edge or both than is given, and one just inside the true gap may be missed. The edges' error also passes into the formation energies of charged states, and of those with a shallow or localised carrier.", "The chemical potentials rest on energies at 0 K in r²SCAN, by our DFT code, of the elements, the host and any competing phases, each relaxed within its symmetry and searched for lower magnetic states in small cells. Those phases were picked from lists of known and predicted crystals by earlier calculations and learned potentials' estimates, so one may have been missed. Unmeasured cells that seem to be only the host with a little of the guest weren't counted.", "The formation energy depends only on the difference between the two chemical potentials, and other pairs may give the same."], "on HSE06": ["Our DFT code then relaxed the perfect cell and 13 of the defect's structures in HSE06, on the same lattice. The perfect cell's atoms moved by up to 0.02 Å, which gained 0.04 eV, and the defect's structures were given the same moves beforehand. The valence-band top and the gap of 7.82 eV are HSE06's by our DFT code for the crystal's own cell, whose atoms were relaxed likewise, but on a k-mesh and with its symmetry kept. That widened the gap by 0.03 eV.", "At each structure's end our DFT code searched for a lower electronic state, with the net spin free. The atoms were held in that search, so it can miss a state that is lower only once they have moved. For the states that count it found none more than 0.03 eV lower.", "At a charge of −1 the defect was also relaxed from the structure and spin that it has in DD-RSH-CAM, which gave no clearly lower state that it holds tightly. At a charge of −2 the defect was also relaxed from the structure and spin that it has in DD-RSH-CAM, which gave no clearly lower state that it holds tightly. At a charge of −5 the defect was also relaxed from the structure and spin that it has in DD-RSH-CAM, which gave a lower state than it had until then. Last, this hybrid relaxed the defect straight from each supplied structure. At −3, −4 and −5 that gave the state that counts, whose gain on relaxing is from there.", "With r²SCAN, VASP also relaxed the states that are stable or nearly so in a larger supercell, of 162 atoms whose images lie 13.8 Å apart, and corrected them likewise. That changed their energies by 0.00 eV at +1, −0.09 eV at 0, −0.35 eV at −1, +0.18 eV at −2, +0.69 eV at −3, +1.11 eV at −4 and +0.98 eV at −5. HSE06 wasn't run in that cell, and its energies at those charges are given the same changes. A still larger cell might move a level by up to as much again, either way. Any other charge takes the change of the nearest one that was repeated, or of that one's earlier structure where the larger cell chose another.", "As the Fermi level rises through the gap, the defect's charge goes from +1 to 0, then −1. (+1/0) lies 3.63 eV above the valence-band top and 4.19 eV below the conduction-band bottom. (0/−1) lies 3.96 eV above the valence-band top and 3.86 eV below the conduction-band bottom.", "Counting from the valence-band top, the study from r²SCAN's energies, in HSE06's gap of 7.79 eV on r²SCAN's structure, has (+1/0) at 3.48 eV; (0/−1) at 4.05 eV.", "At a charge of +1, it has 4 O at 1.84 Å, where Si had 4 O at 1.61 Å. At a charge of 0, with one unpaired electron and 82% of the atoms' spin on one Sb and two O, it has 4 O at 1.91 to 1.99 Å, where Si had 4 O at 1.61 Å, and lies 0.3 Å off the site, and 2 O atoms have moved 0.6 to 0.7 Å away from the defect's site. At a charge of −1, it has 4 O at 2.01 to 2.06 Å, where Si had 4 O at 1.61 Å, and lies 0.7 Å off the site, and 2 O atoms have moved 0.9 Å off their sites.", "At a charge of −3 it can rearrange, but the best such structure that was found misses being stable by 0.03 eV where it comes nearest: it has 3 O at 1.96 to 2.30 Å, where Si had 4 O at 1.61 Å (of which 1 O is now 2.90 Å away), and lies 1.0 Å off the site, and one O atom has moved 2.4 Å away from the defect's site.", "The defect's own relaxation in HSE06 gained 0.01 eV at +1, 0.01 eV at 0, 0.02 eV at −1, 0.04 eV at −2, 2.32 eV at −3, 0.04 eV at −4 and 0.05 eV at −5.", "At a charge of −1 the defect can capture a hole from the valence-band top, which frees 3.96 eV. The atoms then move, by 12.5 amu^½ Å in mass-weighted distance, and give 1.31 eV to phonons, so the emission peaks at 2.65 eV. That relaxation includes its change of −0.13 eV from the first supercell to the larger one in r²SCAN, since that cell changed the two charges' energies unequally. Of the first supercell's 1.44 eV, 0.38 eV is the correction for the cell's size, mostly for the ions' polarisation beyond it. The motion and its forces are only those within the cell. By the forces that set off that motion, the phonons' mean energy is 79 meV. That makes the band 0.76 eV wide at half its height in the cold, and 0.79 eV at 300 K. The two states' parabolas cross 1.3 eV up, which is the classical barrier to capture without light. Any error in HSE06's gap passes into these energies. Stiff modes rule the phonons' mean energy, and far softer ones the atoms' motion, so that Huang–Rhys factor can't be trusted. This hybrid's light, as it's calculated here, wasn't checked against measurement.", "At a charge of −5 at least one starting structure didn't settle, or moved atoms too far out for this cell, and is left out.", "HSE06 often makes so wide a gap too narrow, by a few tenths of an eV or, in the widest, by over 2 eV, so levels may lie further from one edge or both than is given, and one just inside the true gap may be missed."], "on DD-RSH-CAM": ["Our DFT code then relaxed the perfect cell and eleven of the defect's structures in DD-RSH-CAM, on the same lattice. The perfect cell's atoms moved by up to 0.10 Å, which gained 1.10 eV, and the defect's structures were given the same moves beforehand. The valence-band top and the gap of 10.96 eV are DD-RSH-CAM's by our DFT code for the crystal's own cell, whose atoms were relaxed likewise, but on a k-mesh and with its symmetry kept. That widened the gap by 0.13 eV. DD-RSH-CAM's share of exact exchange falls from 100% at short range to 42% at long range, which is the inverse of the crystal's electronic permittivity, and is half way between at 0.3 Å.", "At each structure's end our DFT code searched for a lower electronic state, with the net spin free. The atoms were held in that search, so it can miss a state that is lower only once they have moved. For the states that count it found none more than 0.03 eV lower.", "At a charge of −1 the defect was also relaxed from the structure and spin that it has in HSE06, which gave no clearly lower state that it holds tightly. Last, this hybrid relaxed the defect straight from each supplied structure. At −3, −4 and −5 that gave the state that counts, whose gain on relaxing is from there.", "With r²SCAN, VASP also relaxed the states that are stable or nearly so in a larger supercell, of 162 atoms whose images lie 13.8 Å apart, and corrected them likewise. That changed their energies by 0.00 eV at +1, −0.09 eV at 0, −0.35 eV at −1, +0.18 eV at −2, +0.69 eV at −3, +1.11 eV at −4 and +0.98 eV at −5. DD-RSH-CAM wasn't run in that cell, and its energies at those charges are given the same changes. A still larger cell might move a level by up to as much again, either way. Any other charge takes the change of the nearest one that was repeated, or of that one's earlier structure where the larger cell chose another.", "As the Fermi level rises through the gap, the defect's charge goes from +1 to 0, then −1, then −3, then −5. (+1/0) lies 5.86 eV above the valence-band top and 5.10 eV below the conduction-band bottom. (0/−1) lies 6.01 eV above the valence-band top and 4.95 eV below the conduction-band bottom. (−1/−3) lies 10.14 eV above the valence-band top and 0.82 eV below the conduction-band bottom. It takes more than one electron at once (negative U), and there the charge −2 lies 0.64 eV higher. (−3/−5) lies 10.96 eV above the valence-band top and 0.00 eV below the conduction-band bottom. It takes more than one electron at once (negative U), and there the charge −4 lies 0.74 eV higher.", "Counting from the valence-band top, the study from r²SCAN's energies, in HSE06's gap of 7.8 eV, has (+1/0) at 3.48 eV; (0/−1) at 4.05 eV. That puts (+1/0) 4.31 eV and (0/−1) 3.74 eV below HSE06's conduction-band bottom.", "At a charge of +1, it has 4 O at 1.82 Å, where Si had 4 O at 1.59 Å. At a charge of 0, with one unpaired electron and 86% of the atoms' spin on one Sb and two O, it has 4 O at 1.87 to 1.97 Å, where Si had 4 O at 1.59 Å, and lies 0.3 Å off the site, and 2 O atoms have moved 0.6 to 0.7 Å away from the defect's site. At a charge of −1, it has 4 O at 1.96 to 2.02 Å, where Si had 4 O at 1.59 Å, and lies 0.7 Å off the site, and 2 O atoms have moved 0.9 Å off their sites. At a charge of −3, it has 3 O at 1.93 to 2.28 Å, where Si had 4 O at 1.59 Å (of which 1 O is now 2.94 Å away), and lies 1.0 Å off the site, and one O atom has moved 2.4 Å away from the defect's site. At a charge of −5, it has 2 O at 2.21 to 2.49 Å and 1 Si at 2.48 Å, where Si had 4 O at 1.59 Å (of which 2 O are now 3.15 to 3.21 Å away), and lies 0.8 Å off the site, and one O atom has moved 2.5 Å away from the defect's site.", "The defect's own relaxation in DD-RSH-CAM gained 0.04 eV at +1, 0.08 eV at 0, 0.24 eV at −1, 0.25 eV at −2, 2.83 eV at −3, 0.49 eV at −4 and 0.74 eV at −5.", "At a charge of 0 the defect can capture a hole from the valence-band top, which frees 5.86 eV. The atoms then move, by 5.7 amu^½ Å in mass-weighted distance, and give 2.32 eV to phonons, so the emission peaks at 3.54 eV. Of that relaxation, 0.39 eV is the correction for the cell's size, mostly for the ions' polarisation beyond it. The motion and its forces are only those within the cell. By the forces that set off that motion, the phonons' mean energy is 70 meV, and so the Huang–Rhys factor is 33. That makes the band 0.95 eV wide at half its height in the cold, and 1.02 eV at 300 K. The two states' parabolas cross 1.4 eV up, which is the classical barrier to capture without light. Any error in DD-RSH-CAM's gap passes into these energies. Stiff modes rule the phonons' mean energy, so the Huang–Rhys factor is a lower bound. This hybrid's light, as it's calculated here, wasn't checked against measurement.", "At a charge of −5 at least one starting structure didn't settle, or moved atoms too far out for this cell, and is left out. At a charge of −3 and −5 even the tetrahedra far from the defect turn, though they keep their bonds, so the energy there depends more than usual on the cell's size. That near the conduction-band bottom, and at so high a charge, (−3/−5) may not lie in the gap at all, given the error of the correction for the cell's size. At a charge of −5 the correction for the cell's size is 7.6 eV. It takes the charge as a point, and hasn't been tested here at so high a charge, so what rests on that state is less sure than usual.", "The charge 0 is stable by only 0.07 eV, which is within this method's error, so it may not be stable at all. In our tests on oxides of Zn, Cd or main-group metals, DD-RSH-CAM's gap was usually wider than the measured one, in nine of them by 0.7 eV on average. So this gap may be too wide, and levels may lie nearer one edge or both than is given."]}, "run_times": ["HSE06 single point, with a search for lower states, in our DFT code, 2 runs (72 atoms): 142 to 600 s each on 8 vCPUs (AMD EPYC, Intel Xeon).", "HSE06 relaxation, with a search for lower states, in our DFT code, 3 runs (72 atoms): 133 to 673 s each on 8 vCPUs (AMD EPYC, Intel Xeon).", "HSE06 band edges of the host in our DFT code (9 atoms): 10 s on 16 vCPUs (AMD EPYC).", "HSE06 relaxation of the host's own cell in our DFT code (9 atoms): 19 s on 8 vCPUs (AMD EPYC).", "HSE06 band edges of the host in our DFT code (9 atoms): 29 s on 8 vCPUs (Intel Xeon).", "HSE06 relaxation, with a search for lower states, in our DFT code, 7 runs (72 atoms): 17 to 30 s each on one H200.", "HSE06 relaxation, with a search for lower states, in our DFT code, 6 runs (72 atoms): 15 to 25 s each on one H100.", "DD-RSH-CAM single point, with a search for lower states, in our DFT code (72 atoms): 212 s on 8 vCPUs (AMD EPYC).", "DD-RSH-CAM relaxation, with a search for lower states, in our DFT code, 3 runs (72 atoms): 233 to 1,077 s each on 8 vCPUs (AMD EPYC, Intel Xeon).", "DD-RSH-CAM band edges of the host in our DFT code (9 atoms): 22 s on 16 vCPUs (AMD EPYC).", "DD-RSH-CAM relaxation of the host's own cell in our DFT code (9 atoms): 56 s on 8 vCPUs (AMD EPYC).", "DD-RSH-CAM band edges of the host in our DFT code (9 atoms): 30 s on 8 vCPUs (AMD EPYC).", "DD-RSH-CAM relaxation, with a search for lower states, in our DFT code, 6 runs (72 atoms): 30 to 53 s each on one H200.", "DD-RSH-CAM relaxation, with a search for lower states, in our DFT code, 5 runs (72 atoms): 21 to 34 s each on one H100.", "DD-RSH-CAM single point, with a search for lower states, in our DFT code (72 atoms): 12 s on one H200.", "HSE06 single point of a reference in our DFT code, 2 runs (2 atoms): 11 to 36 s each on 8 vCPUs (AMD EPYC).", "r²SCAN single point, with a search for lower states, in our DFT code, 4 runs (72 atoms): 26 to 84 s each on 8 vCPUs (AMD EPYC, Intel Xeon).", "r²SCAN single point of a reference in our DFT code, 2 runs (2 atoms): 3 to 5 s each on 8 vCPUs (AMD EPYC).", "G₀W₀ of the host in our DFT code (9 atoms): 6 s on 16 vCPUs (AMD EPYC).", "G₀W₀ of a doped supercell in our DFT code, 2 runs (72 atoms): 64 to 273 s each on 16 vCPUs (Intel Xeon)."]}